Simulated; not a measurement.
{"property": "binding of a point defect to a dislocation", "host": "InP", "host_structure": "zinc-blende", "dislocation": "90° Shockley partial", "burgers_vector": "1/6⟨112⟩, 2.41 Å long", "line": "⟨110⟩", "glide_plane": "{111}", "core": "P core", "form": "glide set, with the double-period reconstruction", "defect": "interstitial Cu", "series": ["Interstitials at the 90° Shockley partial (P core; double period) in InP, by defect", "Interstitial Cu at the dislocations of InP, by dislocation"], "definition": "The defect's energy in the perfect crystal less that at its best place found at the core, each over the same cell without it, so that a positive value means attraction. The defect is defined by the atoms added and removed, and may take any shape. The main value has the Fermi level at the middle of each method's own gap, and on each side the charge that HSE06 makes stable there, among those found. The cores' own bands keep their filling.", "cell": "A periodic cell of 576 atoms, 16.7 Å long along the line, has two straight dislocations of opposite sign, joined by a ribbon of intrinsic stacking fault. Each lies 20 Å from the nearest other, and the cell was strained to cancel its mean stress, except along the line. The two cores are chemically unlike, and can carry opposite charges, which shifts each one's electrostatic potential. One dislocation takes the defect.", "method": "Plane-wave PAW DFT in our DFT code, at 0 K, with no vibrations or spin–orbit coupling. Every run has a cutoff of 330 eV (the middle of its fade, and below the program's default for many elements) and Gaussian smearing of 0.01 eV. r²SCAN relaxed the structures, at its own lattice. The values in HSE06 and a dielectric-dependent r²SCAN hybrid (10.3% exact exchange, which is 1/ε∞ in r²SCAN) are single points on those. Each supercell's energy follows our DFT code's search for lower electronic states, magnetic ones included. The reference is a perfect supercell of 576 atoms with the same length along the line. Forces are under 0.02 eV/Å, at the k-point (¼, ¼, ¼). Charged cells have Kumagai and Oba's correction, with r²SCAN's static permittivity (a mean of 12.7), and the two cells are aligned by the potential at the atoms farthest from the cores. A charge counts only where our own test finds its carriers bound to the defect, and not spread through the cell or along a core. A carrier that only a hybrid's own relaxation would trap is missed.", "search": "At the core the learned potential PET-MAD made 96 relaxations, from unlike hollows and other places and from random leaps. At each charge of the main search another learned potential relaxed 76 starts. In 192 more in all, the interstitial had changed places with a near atom. DFT relaxed 37 structures: the lowest of those, and at other charges its own lowest and some with a bond opened, and some for their likeness to the crystal's best. The perfect crystal was searched likewise, with 7 in DFT.", "known_errors": "This kind of calculation missed its small check against measurements. In Si, r²SCAN binds neutral O 44% and neutral B 90% more strongly than measured, and neutral Au 53% more weakly, though measurements average over sites. A weaker check of sites, mostly against images of nitride alloys, passed with 9 of 10: in eight cases in GaN, AlN and diamond (four from one experiment) r²SCAN puts the solute on the observed side of the core, as its size alone would, and in GaN it picks the dislocation that gathers more Al, but not the one that gathers more Mg. Binding energies in other hosts, and the charge levels, are unchecked. In 15 repeats, a cell with 1.8 times the atoms changed r²SCAN's binding by 0.025 eV (3%) on average, and by up to 0.08 eV (20%) for a charged dopant in GaAs. In 5, a longer line changed it by 0.016 eV (1%) on average. In 29 random cases, two searches from different seeds, one twice as wide and neither with exchanges of atoms, gave main values within 0.05 eV in 25. For a vacancy and an interstitial in SiC they differed by 0.6 and 0.7 eV (19 and 66%). In 6 cases the energy at some charge differed by over 0.1 eV, so the other charges and the levels are less sure. On 67 bindings in 14 semiconductors, r²SCAN in VASP differed by 0.024 eV (2%) on average, and at most by 0.18 eV (43%), for Cu in InP. That leaves out five in which VASP ended in another spin state, and those in which it gave no value. In 58 tests of r²SCAN, PBEsol and RPBE on small cells, these settings gave forces within 0.5% of those at 600 eV with the default cores.", "doubts": ["A charged defect's binding here includes the electrostatic potential of a charged line, which depends on the distance to the other core, and in a real crystal on its screening."], "charge": {"at_the_core": -1, "in_the_perfect_crystal": 1}, "binding_energy_eV": {"r²SCAN": 0.5, "HSE06": 0.25, "dielectric-dependent r²SCAN hybrid": 0.48}, "agreement": "All find attraction. They span 0.25 eV, or 61% of their mean size.", "by_charge": {"+3": {"r²SCAN at the core": "changes the other dislocation's bonds, probably by passing carriers to it", "r²SCAN in the perfect crystal": "leaves holes in a band"}, "+1": {"r²SCAN at the core": "3 P + 3 In at 2.33–2.75 Å, 0.0 μB", "r²SCAN in the perfect crystal": "3 P + 3 In at 2.38–2.76 Å, 0.0 μB", "binding_eV": {"r²SCAN": 0.09, "HSE06": 0.06}}, "0": {"r²SCAN at the core": "3 P + 2 In at 2.32–2.81 Å, 1.0 μB, and metastable, as freeing carriers to a band gains 0.49 eV", "r²SCAN in the perfect crystal": "leaves electrons in a band"}, "−1": {"r²SCAN at the core": "2 P + 1 In at 2.15–2.64 Å, 0.0 μB", "r²SCAN in the perfect crystal": "leaves electrons in a band"}, "−2": {"r²SCAN at the core": "2 P + 1 In at 2.16–2.65 Å, 1.0 μB, but not stable while the clean core is neutral, so the core itself may hold these carriers", "r²SCAN in the perfect crystal": "not calculated"}, "−3": {"r²SCAN at the core": "2 P + 1 In at 2.16–2.67 Å, 0.0 μB, but not stable while the clean core is neutral, so the core itself may hold these carriers", "r²SCAN in the perfect crystal": "not calculated"}}, "charge_levels": {"about": "Transitions between the charges that count, in eV above the perfect crystal's valence edge, so with no shallow, hydrogen-like ones. HSE06 has only the charges that r²SCAN makes stable in or near its gap, at the core or in the crystal. The core's are given only within the window in which the clean core stays neutral, as judged by the clean array's bands and by opening a bond to trap two carriers. Here it's narrowed by a deeper trap, which separate runs found by relaxing a guest's charged form without the guest.", "r²SCAN": {"crystal's_gap": 1.03, "in_the_perfect_crystal": "none found", "window": [0.49, 0.97], "at_the_core": "none found", "binding_eV_with_the_Fermi_level_at_the_window's_ends": [0.45, 1.41]}, "HSE06": {"crystal's_gap": 1.36, "in_the_perfect_crystal": "none found", "window": [0.55, 1.23], "at_the_core": {"+1/−1": 0.58}, "binding_eV_with_the_Fermi_level_at_the_window's_ends": [0.06, 1.36]}}, "by_place": {"about": "r²SCAN's binding at each unlike place that it relaxed, with the charge +1 there and in the perfect crystal. It leaves out 2 where the defect didn't hold that charge or the other dislocation changed, which may be lower.", "columns": ["x from the core's middle (Å)", "y", "the clean site's volume (% over the crystal's)", "nearest atoms", "binding (eV)"], "rows": [[-10.6, 2.3, -0.4, "3 P + 3 In at 2.33–2.75 Å", 0.09], [0.5, 2.2, 2.8, "3 P + 2 In at 2.35–2.80 Å", 0.0], [-5.3, -0.1, 0.4, "3 P + 2 In at 2.33–2.68 Å", -0.04], [4.2, 5.7, 2.2, "3 P + 3 In at 2.37–2.86 Å", -0.04], [-1.2, -4.4, -3.0, "4 P + 4 In at 2.41–2.98 Å", -0.05], [2.7, -4.6, -2.7, "3 P + 3 In at 2.32–2.86 Å", -0.09]]}, "structures_in_r²SCAN": {"about": "Of the main states. Atoms are given in Å from the guest, with z along the line, and at the core y normal to {111}. The crystal's nearest neighbours are 2.56 Å apart. An interstitial's clean site is the six nearest atoms of the clean cell. A Löwdin charge depends on its basis, and suits only a comparison of the two places.", "clean_core": {"period_ang": 8.35, "in_8.35_ang_of_line": {"rings_of_3_4_5_or_7_atoms": {"5": 4, "7": 8}, "atoms_without_their_four_usual_neighbours": {"P bonded to 3 In and 1 P": 4}}, "shortest_and_longest_bonds_ang": {"In–P": [2.49, 2.71], "P–P": [2.24, 2.24]}, "least_and_greatest_bond_angle_deg": [92, 133]}, "at_the_core": {"ang_from_the_core's_middle": 1.1, "side": "level with its middle", "clean_site's_Voronoi_volume_percent_over_the_crystal's": -0.2, "electron's_potential_energy_at_the_clean_site_over_the_far_atoms'_eV": -0.54, "nearest_atoms": "2 P + 1 In at 2.15–2.64 Å", "host_atoms_that_moved_over_0.3_bonds": 1, "Lowdin_charge_e": 0.69, "moment_added_to_the_cell_muB": 0.0, "charge_correction_eV": 0.06, "atoms": ["Cu 0.00 0.00 0.00", "P -2.01 -0.06 0.75", "P 1.80 -0.14 -1.19", "In 2.13 0.93 1.25", "In 1.23 -2.61 -1.20", "In 0.56 0.92 -3.10", "In -3.01 0.91 -1.36", "In -2.31 -2.56 0.77", "P 1.35 3.40 0.88", "P -1.15 -3.45 -1.31", "P -1.81 0.04 -3.46", "In 1.33 -2.58 3.06", "In -2.99 0.97 2.81", "P 2.10 -0.12 3.70", "P 2.35 -3.48 0.91", "In 0.00 4.22 -1.23", "P -2.51 3.44 -1.33", "P 4.48 0.03 0.73", "P -1.08 -3.37 2.85"]}, "in_the_perfect_crystal": {"nearest_atoms": "3 P + 3 In at 2.38–2.76 Å", "host_atoms_that_moved_over_0.3_bonds": 0, "Lowdin_charge_e": 0.81, "moment_added_to_the_cell_muB": 0.0, "charge_correction_eV": 0.05, "atoms": ["Cu 0.00 0.00 0.00", "P -0.33 -2.29 -0.56", "P 2.05 1.07 -0.56", "P -1.51 1.07 1.49", "In 2.20 -1.56 -0.58", "In -1.61 -1.56 1.62", "In 0.93 2.03 1.62", "P -1.53 1.08 -2.66", "In -1.55 -1.48 -2.69", "In 0.88 1.96 -2.69", "In -2.77 1.96 -0.58", "P 2.11 1.08 3.65", "P -0.32 -2.35 3.65", "P 3.32 -2.35 1.55", "In 2.09 -1.48 3.61"]}}, "run_times": ["r²SCAN relaxation of the host alone in the dipole's cell, with a search for lower electronic states, in our DFT code (576 atoms): 53 s on one H100.", "a search of a defect's sites and shapes, with the learned potential PET-MAD, 2 runs (576 atoms): 321 to 533 s each on 16 vCPUs (AMD EPYC, Intel Xeon).", "r²SCAN relaxation of the defect in the dipole's cell, with a search for lower electronic states, in our DFT code, 37 runs (577 atoms): 71 to 547 s each on one H100.", "relaxations with a learned potential, and not DFT, 14 runs (577 atoms): 5 to 30 s each on one shared H100.", "r²SCAN relaxation of the host after the guest has left, in the dipole's cell, with a search for lower electronic states, in our DFT code, 6 runs (576 atoms): 53 to 532 s each on one H100.", "HSE06 single point of the defect in the dipole's cell, with a search for lower electronic states, in our DFT code, 3 runs (577 atoms): 146 to 151 s each on one H100.", "HSE06 single point of the host alone in the dipole's cell, with a search for lower electronic states, in our DFT code (576 atoms): 114 s on one H100.", "r²SCAN relaxation of carriers that the clean core traps, in the dipole's cell, with a search for lower electronic states, in our DFT code (576 atoms): 789 s on one H100.", "r²SCAN relaxation of carriers that the clean core traps, in the dipole's cell, with a search for lower electronic states, in our DFT code (576 atoms): 63 s on one H200.", "HSE06 single point of carriers that the clean core traps, in the dipole's cell, with a search for lower electronic states, in our DFT code (576 atoms): 121 s on one H100.", "dielectric-dependent r²SCAN hybrid single point of the defect in the dipole's cell, with a search for lower electronic states, in our DFT code (577 atoms): 178 s on one H100.", "dielectric-dependent r²SCAN hybrid single point of the host alone in the dipole's cell, with a search for lower electronic states, in our DFT code (576 atoms): 139 s on one H200.", "r²SCAN relaxation of the host alone in the perfect supercell, with a search for lower electronic states, in our DFT code (576 atoms): 46 s on one H100.", "r²SCAN relaxation of the defect in the perfect supercell, with a search for lower electronic states, in our DFT code, 7 runs (577 atoms): 66 to 73 s each on one H100.", "HSE06 single point of the defect in the perfect supercell, with a search for lower electronic states, in our DFT code (577 atoms): 141 s on one H100.", "HSE06 single point of the host alone in the perfect supercell, with a search for lower electronic states, in our DFT code (576 atoms): 111 s on one H200.", "dielectric-dependent r²SCAN hybrid single point of the defect in the perfect supercell, with a search for lower electronic states, in our DFT code (577 atoms): 178 s on one H100.", "dielectric-dependent r²SCAN hybrid single point of the host alone in the perfect supercell, with a search for lower electronic states, in our DFT code (576 atoms): 148 s on one H200."]}